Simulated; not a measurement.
{"formula": "Ba0.75Sr0.25Cu2O2", "space_group": "I4_1/amd", "property": "random alloy", "of": {"alloy": "Ba1-xSrxCu2O2", "x": 0.25}, "method": {"name": "r²SCAN on a special quasirandom cell of 120 atoms, at 0 K and without the entropy of mixing; the gap is HSE06's without spin–orbit coupling, self-consistent on one k-point, plus what a dense mesh adds in the end members, and with degenerate band edges averaged", "program": "The DFT code, and icet 4.0 for the arrangement", "known_error": "In our tests on 80 compounds of Cu or Ag, HSE06 missed the measured gap by 0.35 eV on average, and was usually too narrow; in 15 alloys, mostly of tetrahedral semiconductors, its bowing was 0.2 eV off on average."}, "notes": ["The gap with spin–orbit coupling is HSE06's, less the 0.03 eV that the coupling takes from the end members' gaps in r²SCAN, in proportion.", "In our tests two codes' mixing energies differed by up to 1.3 meV per atom, which here would be 0.03 eV in the interaction parameter.", "The distances are means over each shared site's 6 nearest atoms.", "The formation energy is relative to bcc Ba, fcc Sr (ferromagnetic in r²SCAN, unlike the real metal; the moments lower that metal by about 8 meV per Sr atom), fcc Cu and O₂ molecules.", "r²SCAN binds monovalent Cu in oxides too weakly against divalent Cu and the metal, by about 0.1 eV for each Cu atom in our test against measurement. So it makes Cu₂O unstable against CuO and Cu, though the real one is stable."], "values": {"band_gap_eV": 2.71, "band_gap_with_spin_orbit_eV": 2.68, "gap_type": "direct", "valence_top_at": "Γ", "conduction_bottom_at": "Γ", "bowing_at_this_x_eV": 0.14, "end_members_gaps_in_this_structure_eV": {"BaCu2O2": 2.58, "SrCu2O2": 3.19}, "mixing_energy_meV_per_atom": 2.2, "interaction_parameter_eV_per_shared_site": 0.059, "formation_energy_eV_per_atom": -1.5, "density_g_per_cm3": 5.9, "volume_Å3_per_atom": 16.0, "volume_above_vegards_law_percent": 0.1, "mean_nearest_neighbour_distances_Å": {"Ba–O": 2.79, "Sr–O": 2.64}}, "structure": {"origin_choice": 2, "cell": {"a": 5.669, "c": 9.955}, "sites": [[{"Ba": 0.75, "Sr": 0.25}, "4a", 0, 0.75, 0.125], ["Cu", "8d", 0, 0, 0.5], ["O", "8e", 0, 0.25, 0.1345]], "relaxed_in": "r²SCAN", "starting_structure": "one between the relaxed BaCu2O2 and SrCu2O2, both begun in the structure of BaCu2O2, which is a measured one from the Crystallography Open Database"}, "ground_state": {"method": "r²SCAN", "program": "dft", "energy_above_hull_meV_per_atom": 9}, "notes_on_the_results": {"notes": ["Among measured and predicted phases the hull is of BaCu2O2 (I4_1/amd), SrCuO2 (Cmcm) and Cu, and lies 7 meV per atom below the end members in this structure, from which the mixing energy is taken.", "The structure is the supercell's average, in BaCu2O2's symmetry, and the atoms lie up to 0.23 Å from its sites. A learned potential took the relaxation's first steps, and DFT finished it."]}, "run_times": {"this_property": ["r²SCAN single point, 2 runs (10 atoms): 9 s (75 k-points, spin-polarised) and 14 s (245 k-points) on 4 vCPUs (Intel Xeon).", "r²SCAN relaxation (10 atoms, 75 k-points, 4 steps): 8 s on 4 vCPUs (Intel Xeon Platinum 8375C).", "r²SCAN single point with band energies, 2 runs (10 atoms, 75 k-points): 5 s (bands at 3 k-points) and 8 s (bands at 59 k-points) on 4 vCPUs.", "The learned potential PET-MAD, first guess at the structure, which DFT may not use (10 atoms): 11 s on 4 vCPUs (AMD EPYC).", "r²SCAN single point, 4 runs (10 atoms): from 7 s (75 k-points, spin-polarised) to 15 s (96 k-points) on 4 vCPUs (AMD EPYC), summing to 42 s.", "r²SCAN relaxation (10 atoms, 75 k-points, 4 steps): 6 s on 4 vCPUs (AMD EPYC).", "r²SCAN relaxation (120 atoms, 2×2×2 k-mesh, 4 steps): 2.2 min on 16 vCPUs (AMD EPYC).", "r²SCAN single point with band energies, 4 runs (10 atoms): from 5 s (75 k-points, bands at 3 k-points) to 9 s (75 k-points, bands at 61 k-points) on 4 vCPUs (AMD EPYC), summing to 25 s.", "r²SCAN single point with band energies (120 atoms, 1 k-point, bands at 1 k-point): 30 s on 16 vCPUs (AMD EPYC).", "The learned potential PET-MAD, relaxations of the shaken end members, with the choice of their supercell (120 atoms): 61 s on 4 vCPUs (AMD EPYC).", "HSE06 single point with band energies, 4 runs (10 atoms, bands at 1 k-point): from 12 s (12 k-points) to 15 s (75 k-points) on 16 vCPUs (AMD EPYC), summing to 54 s.", "icet and the learned potential PET-MAD, search for a special quasirandom structure, and its relaxation to start DFT from (120 atoms): 1.8 min on 4 vCPUs (AMD EPYC).", "r²SCAN+SOC single point with band energies, 2 runs (10 atoms, 12 k-points, bands at 1 k-point): 12 s each on 4 vCPUs (AMD EPYC).", "HSE06 single point with unfolded bands (120 atoms, 1 k-point, bands at 1 k-point): 23 min on 32 vCPUs (AMD EPYC).", "Together these used 14 vCPU-hours.", "Its runs, timed or not, include those on its pure end members."]}}